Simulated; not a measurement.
{"formula": "Sc4FePt3", "space_group": "P4/mmm", "property": "magnetic ground state among collinear orders", "method": {"name": "r²SCAN", "program": "dft", "known_error": "On metals of V to Ni other than oxides and halides in our tests, it told rightly whether a magnet has a net moment or is an antiferromagnet in 82 of 96, made strong magnets' net moments 14% too large on average, and gave moments to 13 of 22 that have no magnetic order. Its competing phases and elements may have used any of our builds. Put on one zero, their energies agreed within 0.13 meV per atom in nine of ten, but about one magnetic run in fifty ended in another state."}, "notes": ["The moments are spins alone, and a site's is that within a sphere whose radius is about 0.4 of its atom's shortest bond.", "A label such as Sc1 counts that element's sites, in the structure's order.", "The values with spin–orbit coupling rest on a further run, with no atom moved and the spins started along c. All the others leave it out.", "Moments that are too large can reverse the polarisation's sign, as they do in iron.", "r²SCAN puts the magnetic metals Cr, Fe and Co too low in energy beside many of their compounds, so one that has been made can seem unstable, most of all where that element is among its competing phases.", "In our tests r²SCAN made most magnetic metals' net moments too large, a few by over half. A weak moment can be several times too large, and even a large one may not be real."], "caution": "Some of these results are doubtful; see the notes after them.", "values": {"magnetic_order": "ferromagnetic", "kind_of_order_is_decided_in_this_method": true, "net_moment_μB_per_formula_unit": 1.3, "magnetisation_T": 0.11, "site_moments_μB": {"Sc1": -0.3, "Fe": 2.37, "Pt1": 0.05, "Pt2": 0.04}, "spin_polarisation_at_fermi_level_percent": -24, "with_spin_orbit": {"sizes_of_spin_moments_μB": {"Sc": {"from": 0.02, "to": 0.29}, "Fe": 2.39}, "net_spin_moment_μB_per_formula_unit": 1.31}, "without_it_on_the_same_k_points": {"sizes_of_spin_moments_μB": {"Sc": {"from": 0.02, "to": 0.29}, "Fe": 2.39}, "net_spin_moment_μB_per_formula_unit": 1.33}, "list_of_orders": [{"order": "parallel spins", "energy_meV_per_magnetic_atom": 0}, {"order": "spins opposed in none of the Fe–Fe pairs at 3.29 Å, none at 4.66 Å and half at 12.83 Å", "energy_meV_per_magnetic_atom": 10.5}, {"order": "spins opposed in none of the Fe–Fe pairs at 3.29 Å, none at 4.66 Å and all at 12.83 Å", "energy_meV_per_magnetic_atom": 24}, {"order": "spins opposed in half of the Fe–Fe pairs at 3.29 Å, all at 4.66 Å and none at 12.83 Å", "energy_meV_per_magnetic_atom": 75}, {"order": "spins opposed in all of the Fe–Fe pairs at 3.29 Å, none at 4.66 Å and none at 12.83 Å (1.4 μB on Fe)", "energy_meV_per_magnetic_atom": 139}]}, "structure": {"cell": {"a": 3.292, "c": 12.83}, "sites": [["Sc", "2g", 0, 0, 0.1213], ["Sc", "2g", 0, 0, 0.3734], ["Fe", "1c", 0.5, 0.5, 0], ["Pt", "1d", 0.5, 0.5, 0.5], ["Pt", "2h", 0.5, 0.5, 0.2514]], "relaxed_in": "r²SCAN", "starting_structure": "a guess, made by putting other elements into a known structure and scaling its cell"}, "ground_state": {"method": "r²SCAN", "program": "dft", "energy_above_hull_meV_per_atom": 78}, "notes_on_the_results": {"notes": ["By their coarse meshes of k-points, the list's energies can be several meV off.", "The polarisation is averaged over about 0.1 eV, and is negative since it favours the minority spin.", "The opposed moments on Sc are too small to count in the order's name, and over 0.5 μB they would make it ferrimagnetic.", "This is the lowest state found from 13 collinear starts. The list's distances and energies, per Fe, are from rougher runs with fewer k-points, on the structure relaxed from parallel spins. With the two compared states relaxed and with the full k-points, the best other state (spins opposed in none of the pairs at 3.29 Å, none at 4.66 Å and all at 12.83 Å) lies 7.3 meV per Fe higher. The list leaves out further states, from +98 up.", "The best other state, which lay at +24 meV per Fe in the rougher runs, has relaxed into a structure that differs from the ground state's by a strain of up to 1.7% and shifts of up to 0.04 Å. A start with parallel spins that is relaxed from there reaches no clearly lower form."]}}